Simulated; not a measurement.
{"formula": "SrNi2Si3", "space_group": "Cmcm", "property": "electric field gradients and quadrupole couplings", "method": {"name": "r²SCAN", "program": "our DFT code", "known_error": "In our tests on 74 crystals, 83 quadrupole couplings of various elements lay typically 10% from the measured ones, and within 25% four times in five, though small ones can be far off."}, "notes": ["The gradients are for atoms at rest. Vzz is the tensor's principal value of largest size. A coupling is the size of eQVzz/h, for the isotope's tabulated quadrupole moment Q (Stone, IAEA, INDC(NDS)-0833, 2021). A site's number counts its element's sites in the structure's order.", "The gradient at Ni is less sure than the known error says. In our repeats of gradients over 0.3 × 10²¹ V/m² that passed our other checks, our DFT code's and VASP's sizes differed by over a quarter at 17 of 48 sites of Ni and 12 of 44 of Ir, against 4% of all others."], "caution": "Some of these results are doubtful; see the notes after them.", "values": {"sites": {"Sr": {"Vzz_1e21_V_per_m2": -5.43, "asymmetry": 0.26, "isotope": "87Sr", "quadrupole_coupling_size_MHz": 40.1, "highest_NQR_line_MHz": 6.64}, "Ni": {"Vzz_1e21_V_per_m2": -2.56, "asymmetry": 0.29, "Vzz_axis": "at 37° to its shortest bond (to Si)", "isotope": "61Ni", "quadrupole_coupling_size_MHz": 10.0, "highest_NQR_line_MHz": 5.09}, "Si1": {"Vzz_1e21_V_per_m2": -2.45, "asymmetry": 0.52}, "Si2": {"Vzz_1e21_V_per_m2": -2.77, "asymmetry": 0.71}}}, "structure": {"cell": {"a": 9.947, "b": 7.438, "c": 4.949}, "sites": [["Sr", "4c", 0, 0.1496, 0.25], ["Ni", "8e", 0.3094, 0, 0], ["Si", "4c", 0, 0.5829, 0.25], ["Si", "8g", 0.1978, 0.7791, 0.25]], "relaxed_in": "r²SCAN", "starting_structure": "a calculated one from the Alexandria database"}, "ground_state": {"method": "r²SCAN", "program": "our DFT code", "energy_above_hull_meV_per_atom": 47, "magnetic_order": "none"}, "notes_on_the_results": {"notes": ["By Löwdin's projections, Ni's d orbitals hold 8.91 electrons, and dxy + dx²−y² − (dxz + dyz)/2 − dz² is −0.03, with z along the axis of Vzz. These counts move charge from anions to cations, so they compare only between sites with like neighbours, and to about 0.03 electron. A positive imbalance makes Vzz more positive, but uneven p orbitals, which aren't counted, often outweigh it.", "At Sr, Si1 and Si2, a coarser mesh of k-points may change the gradient by up to a quarter, or by 0.04 × 10²¹ V/m² where it is small."]}, "run_times": {"this_property": ["Our DFT code, r²SCAN single point with electric field gradients (12 atoms, 1,100 k-points): 14 s on 16 vCPUs (AMD EPYC).", "Our DFT code, r²SCAN single point with electric field gradients (12 atoms, 490 k-points): 30 s on 4 vCPUs (AMD EPYC).", "Our DFT code, r²SCAN single point (12 atoms, 490 k-points): 43 s on 4 vCPUs (AMD EPYC).", "Together these used 8.6 vCPU-minutes."]}}